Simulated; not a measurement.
{"formula": "BeGeSb2", "space_group": "I-42d", "property": "Bader charges", "method": {"name": "r²SCAN+rVV10, with Bader's analysis of the density", "program": "our DFT code", "known_error": "In our tests on over 100 crystals, our DFT code's and VASP's mean charges of an element differed by 0.01 e in the median, and by about 0.3 e at most, in perchlorates, where our DFT code's match a calculation with all the electrons."}, "notes": ["A Bader charge is not an oxidation state: in a salt it's usually smaller, and in an alloy it also counts how the atoms share the space.", "Our own script averages the atoms' charges, and gives any maximum of the density on a bond between two like atoms of a non-metal or metalloid to those atoms.", "The values leave out spin–orbit coupling.", "The remaining notes are on the crystal's structure and ground state.", "With spin–orbit coupling a gap in r²SCAN+rVV10 is usually too narrow, so it needn't be nearer the real one than the gap without."], "caution": "The crystal's structure or ground state is in some doubt; see the notes after the results.", "values": {"mean_charges_e": {"Be": 1.46, "Ge": -0.04, "Sb": -0.71}, "mean_basin_volumes_Å3": {"Be": 3.5, "Ge": 23.9, "Sb": 36.5}}, "structure": {"cell": {"a": 5.845, "c": 11.744}, "sites": [["Be", "4a", 0, 0, 0], ["Ge", "4b", 0, 0, 0.5], ["Sb", "8d", 0.22, 0.25, 0.125]], "relaxed_in": "r²SCAN+rVV10", "starting_structure": "a calculated one from the Alexandria database"}, "ground_state": {"method": "r²SCAN+rVV10", "program": "our DFT code", "energy_above_hull_meV_per_atom": 15, "magnetic_order": "none"}, "notes_on_the_results": {"notes": ["The remaining notes are on the crystal's structure and ground state.", "In r²SCAN+rVV10, a gap as narrow as this crystal's is often half the real one, or less."]}, "run_times": {"this_property": ["Our DFT code, r²SCAN+rVV10 single point with Bader charges (8 atoms, 200 k-points): 19 s on 4 vCPUs (AMD EPYC)."]}}